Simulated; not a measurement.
{"formula": "Tl2Zn3RuF12", "space_group": "R-3m", "property": "orbital make-up of the electronic states", "method": {"name": "r²SCAN, with Löwdin's projections of the states", "program": "our DFT code", "known_error": "In our tests on 61 crystals, our DFT code and VASP agreed within 0.05 eV on a centre and 1 point on a share nine times in ten, but another choice of orbitals often changes a share by 10 to 60% of itself, and typically moves a centre by 0.1 eV, or by 0.3 for an early metal's d and 0.7 for a metal's p."}, "notes": ["Our DFT code projects the states on free atoms' orbitals, made orthogonal by Löwdin's method, and our own script averages over energy, so counts and shares are approximate.", "A shell's centre is the mean energy of the middle 80% of its filled states, over all its element's atoms, and its marks are the means around their 10% and 90% points. Its count includes its share of the bonds, so a formally empty shell has one too.", "What a shell has below the lowest energy that is counted, as in the 2s bands of N, O and F, is left out, so its count can be short.", "In our tests against measurement (in arXiv:1505.05245 and arXiv:2007.11150), r²SCAN put the d states of Zn and Cd 1.6 to 3.2 eV too high.", "Energies are from the valence-band top, and states are counted down to −12 eV, or −17 for Tl 6s and Zn 3d. A shell may have gaps between its marks, so its centre is a mean and needn't be a level. Weight in a distant band can pull a mark far out, and the centre too.", "The shares of the highest filled and the lowest empty state are means over any states that are degenerate with them. Those within 0.3 eV can differ, since a flatter band nearby can outweigh that state.", "The rest of the states lies in shells that aren't named, such as most elements' outer s, or in no orbital, as between the atoms. Most metals' empty p shells aren't projected on, so their neighbours' counts and shares take in part of that weight.", "These states are calculated without spin–orbit coupling, which would split Tl 6p.", "The remaining notes are on the crystal's structure and ground state.", "The magnetic orders were compared without spin–orbit coupling, which is strong on Ru, and can change which is lowest.", "r²SCAN can choose the wrong magnetic order, or give one to a crystal that really has none."], "caution": "The crystal's structure or ground state is in some doubt; see the notes after the results.", "structure": {"cell": {"a": 7.241, "c": 18.7}, "sites": [["Tl", "6c", 0, 0, 0.4054], ["Zn", "9d", 0.5, 0, 0.5], ["Ru", "3a", 0, 0, 0], ["F", "18h", 0.1289, 0.8711, 0.9442], ["F", "18h", 0.135, 0.865, 0.1896]], "relaxed_in": "r²SCAN", "starting_structure": "a calculated one from the Alexandria database"}, "values": {"filled_shells": {"Tl 6s": {"electrons_per_atom": 1.9, "centre_eV": -3.62, "lower_mark_eV": -5.7, "upper_mark_eV": -2.2}, "Tl 6p": {"electrons_per_atom": 0.3, "centre_eV": -4.0, "lower_mark_eV": -6.1, "upper_mark_eV": -1.9}, "Zn 3d": {"electrons_per_atom": 9.9, "centre_eV": -4.25, "lower_mark_eV": -6.0, "upper_mark_eV": -2.2}, "Ru 4d": {"electrons_per_atom": 5.6, "centre_eV": -4.0, "lower_mark_eV": -7.5, "upper_mark_eV": -0.3}, "F 2p": {"electrons_per_atom": 5.7, "centre_eV": -4.36, "lower_mark_eV": -6.6, "upper_mark_eV": -2.3}}, "shares_within_0.3_eV_of_the_valence_band_top_percent": {"Ru 4d": 71, "F 2p": 26, "Zn 3d": 1, "Tl 6p": 1, "the rest": 2}, "shares_within_0.3_eV_of_the_conduction_band_bottom_percent": {"Ru 4d": 75, "F 2p": 23, "Tl 6p": 1, "the rest": 2}, "shares_of_the_highest_filled_state_percent": {"Ru 4d": 70, "F 2p": 26, "Zn 3d": 1, "the rest": 2}, "shares_of_the_lowest_empty_state_percent": {"Ru 4d": 76, "F 2p": 20, "Tl 6p": 2, "the rest": 1}, "other_spins_edge_below_the_valence_band_top_eV": 0.71, "other_spins_edge_above_the_conduction_band_bottom_eV": 1.82, "top_and_bottom_have_opposite_spins": false}, "ground_state": {"method": "r²SCAN", "program": "our DFT code", "energy_above_hull_meV_per_atom": 45, "magnetic_order": "ferromagnetic", "kind_of_order_is_decided_in_this_method": false}, "notes_on_the_results": {"notes": ["The remaining notes are on the crystal's structure and ground state.", "The magnetic order is undecided, since the lowest states are too close to rank with confidence. The spins lie 7.2 Å or more apart and hardly couple, so they would be paramagnetic at all but the lowest temperatures.", "The gap depends on the order: in r²SCAN and on the same k-points, another state, with opposed spins and no net moment, has a gap that is 0.06 eV wider.", "Without a U, the gap in r²SCAN of a compound with moments on an open d shell can be several times too narrow."]}, "run_times": {"this_property": ["Our DFT code, r²SCAN single point with density of states (18 atoms, 5×5×5 k-mesh, 10×10×10 k-mesh for the density of states, spin-polarised): 60 s on 16 vCPUs (Intel Xeon)."]}}